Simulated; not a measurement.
{"formula": "CaCo2Ga2", "space_group": "P4/nmm", "property": "relaxed structure and formation energy", "method": {"name": "r²SCAN", "program": "dft", "known_error": "On magnetic metals in our tests, it missed measured formation enthalpies by 0.08 eV per atom and volumes by 2% on average. Its competing phases and elements may have used any of our builds. Put on one zero, their energies agreed within 0.13 meV per atom in nine of ten, but about one magnetic run in fifty ended in another state."}, "notes": ["A learned potential took the relaxation's first steps, and DFT finished it. No distortion of lower symmetry was looked for, except any that an order of spins or orbitals brings, so the crystal may be unstable against one.", "The hull is built from a list of measured and predicted phases of these elements, in the same method. Most of those were relaxed by a learned potential and then loosely by DFT, which in a few left the potential's cell as it was.", "In our tests the cohesive energies of 22 transition metals missed by 0.4 eV per atom on average, and a compound carries its elements' errors in proportion.", "The states at the Fermi level are averaged over about 0.1 eV.", "A label such as Co1 counts that element's sites, in the structure's order.", "The formation energy is relative to fcc Ca, ferromagnetic fcc Co (lower in r²SCAN than its usual form) and α-Ga.", "Our list of phases has no other structure of this formula, so none was compared.", "r²SCAN puts the magnetic metals Cr, Fe and Co too low in energy beside many of their compounds, so one that has been made can seem unstable, most of all where that element is among its competing phases. In our tests, the formation energies of CoSb, Co₂P, Zr₂Co, HfCo₂, FeGe, FeSi and Cr₃Si lay about 0.1 to 0.2 eV per atom above measured ones, but those of Pt's alloys with Cr or Fe (CrPt₃, FePt, FePt₃ and Fe₃Pt) lay about as far below.", "r²SCAN can give a metal moments that are too large, or that the real one lacks, and can choose the wrong order."], "structure": {"origin_choice": 2, "cell": {"a": 4.229, "c": 9.268}, "sites": [["Ca", "2c", 0.25, 0.25, 0.2442], ["Co", "2a", 0.75, 0.25, 0], ["Co", "2c", 0.25, 0.25, 0.621], ["Ga", "2b", 0.75, 0.25, 0.5], ["Ga", "2c", 0.25, 0.25, 0.8757]], "relaxed_in": "r²SCAN", "before_relaxation": {"source": "a calculated one from the Alexandria database", "space_group": "P4/nmm", "origin_choice": 2, "cell": {"a": 4.141, "c": 9.684}, "sites": [["Ca", "2c", 0.25, 0.25, 0.239], ["Co", "2a", 0.75, 0.25, 0], ["Co", "2c", 0.25, 0.25, 0.6276], ["Ga", "2b", 0.75, 0.25, 0.5], ["Ga", "2c", 0.25, 0.25, 0.8774]]}}, "values": {"formation_energy_eV_per_atom": -0.146, "energy_above_hull_meV_per_atom": 215, "cohesive_energy_eV_per_atom": 3.59, "band_gap_eV": 0.0, "states_at_fermi_level_per_eV_per_atom": 0.52, "unenhanced_sommerfeld_coefficient_mJ_per_K2_per_mol_of_atoms": 1.23, "density_g_per_cm3": 5.96, "volume_Å3_per_atom": 16.58, "magnetic_order": "antiferromagnetic", "kind_of_order_is_decided_in_this_method": true, "net_moment_μB_per_formula_unit": 0.0, "dimensions_of_bonding": 3, "is_polar": false, "nearest_neighbours_Å": {"Co–Ga": 2.36, "Ca–Co": 3.1}, "neighbours": {"Ca": "8 Co (4 at 3.10 and 4 at 3.24 Å) and 8 Ga (4 at 3.18 and 4 at 3.19 Å)", "Co1": "4 Ga at 2.41 Å, 4 Co at 2.99 Å and 4 Ca at 3.10 Å", "Co2": "5 Ga (1 at 2.36 and 4 at 2.39 Å) and 4 Ca at 3.24 Å", "Ga1": "4 Co at 2.39 Å, 4 Ga at 2.99 Å and 4 Ca at 3.18 Å", "Ga2": "5 Co (1 at 2.36 and 4 at 2.41 Å) and 4 Ca at 3.19 Å"}, "lowest_mixture_of_other_formulas": [{"formula": "CaGa2", "space_group": "P6_3/mmc", "share_of_atoms": 0.6, "formation_energy_eV_per_atom": -0.601, "structure_is_from": "the Materials Project"}, {"formula": "Co", "share_of_atoms": 0.4}], "energy_above_that_mixture_meV_per_atom": 215}, "run_times": {"relaxation_and_ground_state": ["The learned potential PET-OMat, first guess at the structure, which DFT may not use (10 atoms): 7 s on 4 vCPUs (Intel Xeon).", "r²SCAN single point, 4 runs (10 atoms, spin-polarised): from 99 s (64 k-points) to 5.0 min (200 k-points, light settings) on 4 vCPUs (Intel Xeon), summing to 10 min.", "r²SCAN relaxation, 7 runs (spin-polarised): from 24 s (10 atoms, 256 k-points, 2 steps) to 73 s (20 atoms, 128 k-points, 6 steps) on 16 vCPUs (Intel Xeon), summing to 5.0 min.", "r²SCAN single point, 13 runs: from 11 s (10 atoms, 196 k-points, light settings) to 72 s (20 atoms, 98 k-points, spin-polarised, light settings) on 4 vCPUs (Intel Xeon), summing to 7.4 min.", "r²SCAN single point, 10 runs (spin-polarised): from 20 s (20 atoms, 108 k-points, light settings) to 2.3 min (40 atoms, 64 k-points, light settings) on 16 vCPUs (Intel Xeon), summing to 7.7 min.", "r²SCAN single point with band energies (20 atoms, 288 k-points, bands at 100 k-points, spin-polarised): 82 s on 16 vCPUs (Intel Xeon).", "Together these used 4.9 vCPU-hours."]}}